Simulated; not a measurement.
{"material": "amorphous SiO₂/largely crystalline HfO₂ with an oxide layer of 50% Ga and 50% Zr", "family": "dipole layers between amorphous silica and largely crystalline hafnia", "design": {"dopant": "Zr", "codopant": "Ga", "share": 50}, "added_cations_1e14_per_cm2": {"Ga": 3.63, "Zr": 3.63}, "method": "Learned potentials made this structure. NEP89 quenched the two films, and PET-MAD relaxed them, and then, with every mass set to 25 u, melted the middle of the stack at 5000 K, held it at 3200 K for 4.5 ps, cooled it to 1400 K in 9 ps and then to 100 K, and relaxed it. r²SCAN at 500 eV (PAW, Γ point, dipole correction) then relaxed it for up to 12 steps, towards 0.12 eV/Å. Atoms tagged 0 stayed where the potentials put them, and those tagged 2 moved as one body. The undoped stacks' and crystalline oxides' values were calculated beforehand in the DFT code, with the same PAW files. A threshold shift is the vacuum step of a blank, which is the same stack with a layer of HfO₂, less this stack's.", "check_against_measurements": "This method missed its check: for six elements, differences between mean shifts were 0.32 V off, where 0.25 was allowed and predicting no change gives 0.44. That supports a large change's direction, and not its size. The other quantities are unchecked. No measured shift was compared for Ga. No measured shift was compared for Zr.", "limits": "There is no silicon channel, gate metal or fixed charge, and the layer was put at the interface by hand. The potentials have no explicit long-range electrostatics. PET-MAD's energies favour large dipoles more than r²SCAN's do, so it probably exaggerates differences between layers. The slab's free faces can set its gap. The melt's height is fixed by an assumed volume for each oxide, which the added thickness mostly repeats.", "note": "This is one small glass. Its step scatters from glass to glass by 0.6 to 1.2 V, depending on the layer, so only the mean of many is a prediction. A state's shares are as the DFT code divides it among the atoms, and another division would give other shares.", "zero_of_the_shifts": "The blank only adds HfO₂ to HfO₂, which should shift nothing, yet its vacuum step lies 0.26 ± 0.05 V from that of the stack with no layer, for an unknown cause. So the zero of these shifts is unsure by about that much, and those from the blank were mostly more negative than the measured ones.", "threshold_shift_of_all_cells_V": {"mean": 0.006, "standard_error": 0.062, "cells": 125, "mean_from_the_stack_with_no_layer": 0.278}, "r2SCAN": {"vacuum_step_hafnia_less_silica_eV": -2.289, "slab_gap_eV": 3.874, "highest_filled_state_shares": {"O": 0.96, "Si": 0.04, "Hf": 0.0, "Ga": 0.0, "Zr": 0.0}, "lowest_empty_state_shares": {"O": 0.38, "Si": 0.01, "Hf": 0.1, "Ga": 0.02, "Zr": 0.48}, "threshold_shift_V": 0.512, "largest_force_left_eV_per_angstrom": 0.11, "dopants": {"Ga": {"effective_coordination_number": 3.93, "oxygen_bond_angstrom": 1.869, "share_of_its_oxygens_on_Si": 0.47, "share_of_its_oxygens_on_Hf": 0.6}, "Zr": {"effective_coordination_number": 4.88, "oxygen_bond_angstrom": 2.058, "share_of_its_oxygens_on_Si": 0.5, "share_of_its_oxygens_on_Hf": 0.5}}, "Si_O_Si_bridges": 38, "oxygens_on_one_Si": 20, "O_O_bonds": 0}, "structure_from_the_learned_potentials": {"cell_angstrom": [10.5, 10.5, 29.0], "elements": "O O Si O Si Si Si O O O O Si O O O O O O O Si O Si O Si O Si Si O O Si O Si O O O O O Si O O Si O Si Si O O Si O O O O Si Si O O O Si O Si O O O O O O O O Si O Si Si O O O O O Hf O O Hf Hf Hf O O Hf O O O O O Hf O O Hf Hf Hf Hf O O O O O Hf O Hf O O O Hf O O O O O O O Hf Hf Hf Hf Hf O Hf Hf O O O O O O Hf O O Hf O O O Hf O O Hf O O O Ga O Zr Ga Ga O Zr Ga O O Zr O O O O O Zr O O O O O", "tags": "1010111001001001011010101001001001000011101110100000010011100111011000101121211111112112222112121211112112212112222211111121211111112111122111111111111111111111111111", "positions_angstrom": [[3.661, 1.49, 9.925], [4.858, 1.587, 7.471], [4.766, 6.584, 9.353], [4.294, 5.002, 6.55], [2.327, 0.916, 16.743], [4.442, 1.525, 11.383], [4.842, 7.203, 14.913], [9.667, 4.363, 5.954], [8.791, 8.791, 8.097], [3.092, 1.441, 12.471], [9.619, 6.216, 7.617], [8.195, 3.984, 6.575], [3.736, 5.487, 9.933], [8.882, 0.385, 5.003], [7.023, 5.058, 6.219], [1.39, 6.159, 11.065], [2.601, 3.229, 5.738], [5.35, 0.181, 11.326], [0.162, 1.027, 11.758], [2.325, 1.642, 5.839], [9.791, 4.134, 14.962], [7.65, 1.052, 5.849], [8.914, 6.663, 15.429], [9.894, 7.629, 8.354], [6.599, 5.934, 12.477], [5.708, 5.776, 6.807], [1.197, 8.036, 6.078], [1.103, 3.057, 13.461], [0.794, 8.129, 7.675], [0.125, 5.529, 6.524], [5.34, 7.39, 10.637], [8.999, 10.402, 8.103], [2.305, 1.253, 7.442], [1.942, 3.608, 10.692], [0.942, 1.291, 5.096], [7.701, 0.554, 7.401], [5.988, 5.991, 8.394], [3.509, 1.893, 8.349], [6.927, 8.714, 12.206], [9.594, 6.665, 12.359], [2.584, 5.062, 10.983], [0.524, 9.231, 5.226], [5.971, 7.378, 12.135], [6.644, 10.326, 12.263], [3.758, 1.058, 15.88], [8.339, 3.732, 8.172], [9.939, 3.016, 13.787], [3.242, 3.494, 8.358], [4.696, 9.592, 6.915], [5.389, 7.23, 6.145], [7.774, 2.646, 5.796], [4.857, 0.524, 6.214], [4.173, 8.086, 6.822], [9.701, 5.028, 10.187], [3.883, 7.493, 8.316], [3.593, 0.827, 5.23], [8.653, 3.897, 9.733], [3.558, 6.281, 15.284], [10.281, 6.33, 10.95], [1.544, 5.079, 7.184], [6.196, 0.616, 5.315], [7.968, 0.679, 11.823], [5.337, 2.76, 11.883], [10.022, 7.557, 9.943], [0.556, 6.672, 5.457], [9.276, 0.077, 9.665], [6.119, 0.289, 13.729], [10.387, 0.167, 5.583], [2.803, 8.039, 5.962], [2.924, 4.26, 6.953], [9.274, 1.081, 10.913], [10.269, 0.291, 7.193], [5.001, 2.802, 20.634], [8.46, 1.061, 21.224], [6.046, 4.487, 22.174], [9.76, 2.741, 19.476], [1.771, 6.234, 23.15], [4.962, 6.249, 20.709], [1.879, 4.494, 16.186], [3.228, 5.238, 17.567], [9.734, 10.452, 15.796], [5.514, 3.903, 15.64], [9.75, 4.038, 17.354], [8.434, 8.003, 21.199], [9.456, 0.985, 22.928], [5.487, 10.482, 17.739], [2.903, 4.447, 19.392], [6.045, 0.987, 22.181], [8.242, 2.735, 23.275], [3.101, 7.985, 23.112], [6.934, 6.24, 21.555], [10.194, 9.051, 14.557], [1.548, 6.382, 17.849], [1.772, 9.731, 23.154], [4.052, 8.0, 21.302], [6.935, 2.736, 21.556], [1.293, 2.786, 19.51], [8.24, 6.229, 23.271], [9.872, 9.635, 18.054], [0.641, 0.769, 19.779], [7.11, 2.247, 19.361], [7.24, 4.529, 17.083], [9.458, 4.486, 22.915], [0.366, 7.966, 19.809], [8.771, 8.111, 19.148], [3.097, 0.983, 23.101], [0.02, 2.727, 22.212], [3.317, 8.265, 19.315], [6.935, 9.737, 21.559], [8.388, 4.328, 21.178], [2.478, 6.342, 21.223], [8.24, 9.731, 23.281], [0.019, 6.233, 22.215], [0.019, 9.731, 22.223], [6.044, 7.987, 22.182], [0.732, 4.48, 23.988], [4.004, 4.513, 21.228], [4.062, 0.953, 21.266], [0.12, 5.612, 16.413], [8.973, 4.633, 19.171], [7.434, 6.483, 16.713], [7.254, 4.126, 10.452], [9.457, 7.985, 22.924], [1.532, 9.552, 19.297], [3.099, 4.487, 23.1], [4.728, 6.543, 17.675], [8.986, 1.436, 17.206], [2.23, 9.969, 17.465], [1.36, 0.972, 15.4], [5.074, 9.693, 20.639], [8.437, 3.026, 16.143], [2.544, 9.759, 21.242], [0.731, 0.985, 23.997], [9.035, 0.887, 19.163], [3.686, 1.138, 19.309], [6.014, 6.085, 15.275], [3.839, 3.435, 14.592], [1.77, 2.732, 23.148], [0.73, 7.98, 23.995], [7.726, 9.814, 19.645], [5.325, 1.951, 18.425], [6.356, 2.083, 16.401], [0.348, 4.829, 19.834], [2.483, 2.69, 21.253], [1.482, 2.236, 11.707], [7.657, 6.195, 19.671], [6.942, 3.966, 12.361], [9.905, 7.379, 13.967], [2.836, 1.824, 14.348], [3.231, 5.093, 12.469], [2.344, 5.026, 14.213], [1.312, 6.367, 19.728], [6.984, 8.027, 17.907], [8.956, 3.385, 12.586], [6.018, 0.098, 15.686], [5.012, 8.562, 15.854], [4.88, 7.644, 13.364], [9.36, 1.706, 14.635], [9.283, 2.484, 10.143], [9.303, 6.456, 17.905], [4.927, 8.507, 18.04], [7.055, 3.563, 14.479], [0.863, 6.331, 14.574], [7.823, 9.938, 15.781], [4.585, 3.63, 17.456], [1.869, 2.143, 17.712]]}, "structure_after_r2SCAN": {"cell_angstrom": [10.5, 10.5, 29.0], "elements": "O O Si O Si Si Si O O O O Si O O O O O O O Si O Si O Si O Si Si O O Si O Si O O O O O Si O O Si O Si Si O O Si O O O O Si Si O O O Si O Si O O O O O O O O Si O Si Si O O O O O Hf O O Hf Hf Hf O O Hf O O O O O Hf O O Hf Hf Hf Hf O O O O O Hf O Hf O O O Hf O O O O O O O Hf Hf Hf Hf Hf O Hf Hf O O O O O O Hf O O Hf O O O Hf O O Hf O O O Ga O Zr Ga Ga O Zr Ga O O Zr O O O O O Zr O O O O O", "tags": "1010111001001001011010101001001001000011101110100000010011100111011000101121211111112112222112121211112112212112222211111121211111112111122111111111111111111111111111", "positions_angstrom": [[3.642, 1.473, 9.923], [4.858, 1.587, 7.471], [4.756, 6.574, 9.351], [4.294, 5.002, 6.55], [2.238, 0.845, 16.729], [4.39, 1.491, 11.388], [4.771, 7.115, 14.908], [9.667, 4.363, 5.954], [8.791, 8.791, 8.097], [3.042, 1.401, 12.478], [9.619, 6.216, 7.617], [8.195, 3.984, 6.575], [3.718, 5.485, 9.95], [8.882, 0.385, 5.003], [7.023, 5.058, 6.219], [1.355, 6.109, 11.07], [2.601, 3.229, 5.738], [5.301, 0.146, 11.34], [0.106, 1.018, 11.788], [2.325, 1.642, 5.839], [9.694, 4.084, 14.974], [7.65, 1.052, 5.849], [8.863, 6.622, 15.443], [9.894, 7.629, 8.354], [6.584, 5.912, 12.49], [5.708, 5.776, 6.807], [1.197, 8.036, 6.078], [1.03, 3.054, 13.466], [0.794, 8.129, 7.675], [0.125, 5.529, 6.524], [5.329, 7.373, 10.642], [8.999, 10.402, 8.103], [2.305, 1.253, 7.442], [1.935, 3.572, 10.708], [0.942, 1.291, 5.096], [7.701, 0.554, 7.401], [5.988, 5.991, 8.394], [3.509, 1.893, 8.349], [6.874, 8.687, 12.256], [9.576, 6.668, 12.362], [2.567, 5.035, 10.99], [0.524, 9.231, 5.226], [5.929, 7.345, 12.148], [6.591, 10.297, 12.279], [3.702, 0.974, 15.927], [8.339, 3.732, 8.172], [9.873, 2.973, 13.8], [3.242, 3.494, 8.358], [4.696, 9.592, 6.915], [5.389, 7.23, 6.145], [7.774, 2.646, 5.796], [4.857, 0.524, 6.214], [4.173, 8.086, 6.822], [9.62, 5.031, 10.215], [3.883, 7.493, 8.316], [3.593, 0.827, 5.23], [8.6, 3.885, 9.741], [3.511, 6.162, 15.301], [10.253, 6.319, 10.95], [1.544, 5.079, 7.184], [6.196, 0.616, 5.315], [7.917, 0.641, 11.828], [5.277, 2.724, 11.907], [10.035, 7.554, 9.943], [0.556, 6.672, 5.457], [9.262, 0.087, 9.666], [6.068, 0.262, 13.75], [10.387, 0.167, 5.583], [2.803, 8.039, 5.962], [2.924, 4.26, 6.953], [9.228, 1.069, 10.926], [10.269, 0.291, 7.193], [4.868, 2.703, 20.642], [8.33, 0.965, 21.23], [5.912, 4.39, 22.177], [9.642, 2.642, 19.493], [1.637, 6.136, 23.154], [4.831, 6.15, 20.721], [1.792, 4.413, 16.198], [3.136, 5.154, 17.568], [9.669, 10.392, 15.819], [5.442, 3.853, 15.65], [9.671, 3.943, 17.368], [8.298, 7.901, 21.209], [9.322, 0.888, 22.932], [5.408, 10.387, 17.751], [2.787, 4.355, 19.393], [5.91, 0.889, 22.185], [8.108, 2.637, 23.279], [2.967, 7.888, 23.116], [6.8, 6.142, 21.559], [10.155, 8.984, 14.618], [1.46, 6.299, 17.872], [1.637, 9.633, 23.158], [3.917, 7.905, 21.309], [6.8, 2.639, 21.56], [1.173, 2.691, 19.504], [8.106, 6.132, 23.274], [9.775, 9.537, 18.086], [0.544, 0.677, 19.78], [6.988, 2.175, 19.375], [7.165, 4.455, 17.081], [9.324, 4.388, 22.919], [0.252, 7.87, 19.832], [8.663, 8.016, 19.167], [2.963, 0.886, 23.105], [-0.114, 2.63, 22.216], [3.213, 8.194, 19.3], [6.8, 9.64, 21.562], [8.254, 4.232, 21.184], [2.348, 6.249, 21.228], [8.106, 9.634, 23.285], [-0.115, 6.135, 22.218], [-0.116, 9.634, 22.227], [5.91, 7.89, 22.186], [0.597, 4.383, 23.992], [3.874, 4.408, 21.237], [3.926, 0.854, 21.266], [0.04, 5.523, 16.431], [8.841, 4.523, 19.174], [7.374, 6.413, 16.711], [7.185, 4.079, 10.451], [9.322, 7.888, 22.928], [1.421, 9.454, 19.278], [2.965, 4.39, 23.104], [4.657, 6.447, 17.688], [8.876, 1.349, 17.227], [2.061, 9.896, 17.428], [1.329, 0.93, 15.346], [4.946, 9.598, 20.656], [8.355, 2.945, 16.152], [2.412, 9.654, 21.245], [0.597, 0.888, 24.001], [8.932, 0.794, 19.173], [3.567, 1.04, 19.302], [5.966, 6.024, 15.268], [3.775, 3.352, 14.612], [1.636, 2.635, 23.152], [0.596, 7.882, 23.999], [7.613, 9.719, 19.66], [5.216, 1.859, 18.415], [6.271, 2.011, 16.42], [0.22, 4.735, 19.842], [2.352, 2.597, 21.257], [1.43, 2.222, 11.73], [7.534, 6.097, 19.681], [6.887, 3.933, 12.36], [9.883, 7.32, 13.99], [2.816, 1.741, 14.357], [3.194, 5.06, 12.491], [2.269, 4.93, 14.208], [1.188, 6.268, 19.735], [6.908, 7.947, 17.902], [8.881, 3.338, 12.608], [5.958, 0.024, 15.7], [4.927, 8.471, 15.858], [4.812, 7.572, 13.364], [9.317, 1.654, 14.659], [9.234, 2.484, 10.181], [9.197, 6.358, 17.923], [4.844, 8.407, 18.033], [6.961, 3.476, 14.488], [0.815, 6.255, 14.599], [7.764, 9.863, 15.788], [4.493, 3.548, 17.46], [1.744, 2.057, 17.698]]}, "run_times": ["melt and quench of 2 cells with the learned potential PET-MAD, 64 runs (166 atoms): 2,154 to 4,766 s each on 4 vCPUs (AMD EPYC, Intel Xeon).", "r²SCAN relaxation, 128 runs (166 atoms): 99 to 749 s each on 16 vCPUs (AMD EPYC, Intel Xeon).", "HSE06 single point, 4 runs (166 atoms): 464 to 892 s each on 16 vCPUs (AMD EPYC, Intel Xeon)."]}